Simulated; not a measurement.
{"formula": "C4H20MnN4Te2", "space_group": "C2/c", "property": "vacancy", "of": {"defect": "Te vacancy", "charge": 0}, "method": {"name": "r²SCAN+rVV10 supercell, relaxed in a fixed cell", "program": "dft", "known_error": "In 25 pure metals the vacancy's energy was 0.3 eV from the measured one on average and up to 1.1 eV off, and five vacancies other than O's in compounds with a gap were 0.2 to 1.1 eV too low; no alloy or metallic compound was checked, and of magnetic compounds only two oxides, whose O vacancies were 0.3 and 0.9 eV too high."}, "notes": ["It is in an antiferromagnetic supercell of 124 atoms that repeats every 9.3 Å.", "In the compound the chemical potential of Te is at most its element's, and wherever it is lower, the vacancy costs less by as much.", "Only the neutral defect was calculated, though in a crystal with a gap a charged one may cost less.", "The values leave out spin–orbit coupling.", "The remaining notes are on the crystal's structure and ground state.", "Without a U, the gap in r²SCAN+rVV10 of a compound with moments on an open d shell can be several times too narrow.", "r²SCAN+rVV10 can choose the wrong magnetic order, or give one to a crystal that really has none."], "structure": {"cell": {"a": 17.486, "b": 6.2, "c": 11.919, "beta": 109.7}, "sites": [["N", "8f", 0.0644, 0.2031, 0.4008], ["N", "8f", 0.106, 0.2377, 0.0497], ["H", "8f", 0.0333, 0.3439, 0.3727], ["H", "8f", 0.0585, 0.1161, 0.3253], ["H", "8f", 0.0802, 0.3783, 0.0643], ["H", "8f", 0.1159, 0.259, 0.9706], ["H", "8f", 0.1639, 0.2978, 0.5506], ["H", "8f", 0.1714, 0.3805, 0.4118], ["H", "8f", 0.1733, 0.2064, 0.2316], ["H", "8f", 0.1859, 0.1055, 0.4559], ["H", "8f", 0.2133, 0.0625, 0.1366], ["H", "8f", 0.2265, 0.3455, 0.1504], ["Mn", "4a", 0, 0, 0], ["C", "8f", 0.1512, 0.2509, 0.4577], ["C", "8f", 0.1843, 0.2131, 0.1469], ["Te", "8f", 0.0692, 0.2737, 0.7178]], "relaxed_in": "r²SCAN+rVV10", "starting_structure": "a calculated one from the Materials Project"}, "values": {"formation_energy_with_its_atom_put_in_its_element_eV": 0.94, "the_same_with_no_atom_moved_eV": 1.42, "element_as": "trigonal Te (space group P3_121)", "change_of_net_moment_muB": 0.0}, "ground_state": {"method": "r²SCAN+rVV10", "program": "dft", "energy_above_hull_meV_per_atom": 59, "magnetic_order": "antiferromagnetic"}, "notes_on_the_results": {"notes": ["Relaxing moves the nearest atoms: 9 H by between 0.28 Å inwards and 0.17 Å outwards; 1 Te by 0.61 Å inwards; 1 Mn by 0.40 Å outwards. The distances that shorten by 0.4 Å or more, to under 3.6 Å, are 1 H–Te from 3.91 to 3.50 Å, 1 C–H from 4.33 to 3.37 Å, 1 H–H from 3.56 to 2.61 Å, 1 H–H from 3.77 to 3.03 Å, 1 H–H from 3.54 to 3.06 Å, 1 H–H from 4.21 to 3.36 Å and 3 more, which may include new bonds. Further out, 2 H move by 0.9 to 1.0 Å.", "The crystal's gap in r²SCAN+rVV10 is 1.48 eV, and the vacancy leaves no level deep in it, and no free electrons or holes.", "A learned potential (PET-OMat) gave DFT its first guess. It also pushed the atoms around this vacancy to look for other minima, and the lowest that it reached in that way led DFT to the same energy as another starting structure. From the undistorted crystal, DFT reached the same energy."]}, "run_times": {"this_property": ["The learned potential PET-OMat, relaxations of a supercell with a vacancy (123 atoms, 1 defect position): 6.2 min on 16 vCPUs (Intel Xeon).", "r²SCAN+rVV10 relaxation in a fixed cell, 4 runs (8 k-points, spin-polarised): from 81 s (124 atoms, 8 steps) to 2.0 min (123 atoms, 14 steps) on 16 vCPUs (AMD EPYC), summing to 6.5 min.", "r²SCAN+rVV10 single point, 5 runs (spin-polarised): from 16 s (62 atoms, 16 k-points) to 55 s (123 atoms, 18 k-points) on 16 vCPUs (AMD EPYC), summing to 2.6 min.", "Together these used 4.1 vCPU-hours.", "Its runs, timed or not, include those on the perfect crystal, but not any shared ones behind its element's energy."]}}